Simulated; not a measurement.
{"reaction": "InMe2(acac) → InMe(acac) + Me", "what": "Loss of Me from (acetylacetonato)dimethylindium as a radical, in the gas", "ligands": {"Me": "methyl", "acac": "acetylacetonato"}, "about": "Each species is calculated as one uncharged molecule in vacuum, in its lowest form found, whatever its form in a real solid, liquid or vapour. Molecules are chosen to fill series, and some have never been made.", "series": ["Loss of Me from MMe2(acac) as a radical, in the gas", "Loss of Me from InMe2Z as a radical, in the gas"], "method": {"program": "Our DFT code, in Gaussian basis sets, with all electrons and scalar relativity (X2C).", "structures": "Shapes, conformers and spins were searched with the learned potential OrbMol-v2. The lowest few of each spin were then relaxed in PBE0-D3(BJ), which also gave the harmonic vibrations. That used x2c-TZVPPall on C and H, and the energies' basis on other atoms.", "energies": "Single points on those structures, each with a search for lower electronic states, in x2c-TZVPPall (quadruple zeta from K on) with added diffuse functions, and with no counterpoise correction. Open shells are unrestricted, and so is a singlet where that lowers it. Each species has the spin that is lowest in ωB97M-V, which is the main method. ωB97M(2) is a double hybrid.", "CCSD(T)": "On restricted Hartree–Fock orbitals, in x2c-TZVPPall, plus MP2's change on going to x2c-QZVPPall with added diffuse functions. Hf to Hg instead have cc-pwCVTZ-PP and cc-pwCVQZ-PP, with core potentials. The valence is correlated, with any shells just under it, and the rest is frozen. It isn't extrapolated to a complete basis.", "ωB97M-V in PySCF": "A repeat in a second code, PySCF, on the same structures, in def2-TZVPPD, which has core potentials beyond Kr and otherwise no relativity.", "thermal_terms": "An ideal gas at 1 bar, of rigid rotors with PBE0-D3(BJ)'s unscaled harmonic vibrations. The entropy of modes under about 100 cm⁻¹ is damped by Grimme's formula. Only one conformer counts, so entropies and free energies of floppy molecules are rough. All the methods share these terms, and the spin–orbit shift.", "charges_and_bond_orders": "Intrinsic charges and spin populations come from our DFT code's own form of intrinsic atomic orbitals, and bond orders are Wiberg–Mayer indices in similar orbitals.", "spin_orbit_coupling": "Its shift is that of self-consistent two-component PBE0, in a triple-zeta basis with spin–orbit core potentials on heavy atoms. A light degenerate radical has its first-order lowering instead, and a free F, Cl or Br atom has its hydride's shift plus that lowering (an atom's from our DFT code's built-in PBE atom)."}, "check_against_measurements": "This reaction counts as unchecked, as the check had too few cases like it. On 36 measured main-group bond enthalpies (nearly all to H, halogens or alkyls, and none of them to Ga or In), ωB97M-V is off by a mean of 10 kJ/mol (3.1%), and passes the marks that were set beforehand.", "check_of_the_search": "Of 139 random reactions that were searched again, with 2.5 times the effort and other random starts, 0 of 263 species and 2 of 32 saddles came out over 4 kJ/mol lower. The largest fall in a barrier was 41 kJ/mol (13%). The reaction enthalpies moved by a mean of 0.1 kJ/mol (0.04%). That leaves out 1 whose repeat hadn't ended.", "products_less_reactants": {"enthalpy_at_298_K_kJ_per_mol": {"ωB97M-V": 280.5, "PBE0-D3(BJ)": 267.4, "r²SCAN-D4": 248.6, "ωB97M(2)": 280.3, "CCSD(T)": 276.5, "ωB97M-V in PySCF": 280.1}, "agreement": "The 6 values agree on its sign. They span 32 kJ/mol, or 11% of ωB97M-V's.", "its_parts_kJ_per_mol": {"ωB97M-V electronic energy": 294.0, "spin–orbit shift": 0.1, "PBE0-D3(BJ) zero-point energy": -17.3, "heating to 298 K": 3.6}, "PBE0-D3(BJ)_entropy_at_298_K_J_per_mol_K": 157, "ωB97M-V_Gibbs_energy_at_1_bar_kJ_per_mol": {"298 K": 234, "500 K": 200, "700 K": 167}, "D3(BJ)_dispersion's_part_of_PBE0's_value_kJ_per_mol": 7.2}, "the_broken_bond_in_PBE0-D3(BJ)": {"ligand": "Me", "distances_Å": {"In–C": 2.14}, "bond_order": 0.85, "relaxed_force_constant_N_per_m": 199, "ligand's_intrinsic_charge_e": -0.32, "ligand's_Bader_charge_e": -0.38, "electronic_energy_to_part_the_unrelaxed_fragments_kJ_per_mol": 315, "their_relaxation_afterwards_kJ_per_mol": {"the rest": -2, "the ligand": -32}}, "ceilings_on_the_rate": {"method": "A rough ceiling, as no path was searched: the equilibrium constant, times the rate at which the two products would rejoin if every collision of hard spheres 5 Å across did so, and at most kT/h. A barrier to rejoining, a change of spin or the need to line up makes the real rate lower, perhaps by powers of ten. It's the forward rate alone, in the high-pressure limit, so a small molecule at a reactor's pressure can be far slower, and a surface far faster. The rates aren't checked against measurements, and an error of 10 kJ/mol changes one 8-fold at 300 °C. The methods share their entropies, whose error can be tenfold too, and isn't in the spread.", "200 °C": {"log10_of_the_rate_per_s": {"ωB97M-V": -12.6, "PBE0-D3(BJ)": -11.1, "r²SCAN-D4": -9.1, "ωB97M(2)": -12.6, "CCSD(T)": -12.1}, "spread_across_methods_in_powers_of_ten": 3.5, "in_ωB97M-V": {"set_by": "the products' parting", "ΔH_kJ_per_mol": 280, "log10_of_the_prefactor_of_exp(−ΔH/RT)_per_s": 18.4}}, "300 °C": {"log10_of_the_rate_per_s": {"ωB97M-V": -7.1, "PBE0-D3(BJ)": -6.0, "r²SCAN-D4": -4.2, "ωB97M(2)": -7.1, "CCSD(T)": -6.8}, "spread_across_methods_in_powers_of_ten": 2.9, "in_ωB97M-V": {"set_by": "the products' parting", "ΔH_kJ_per_mol": 280, "log10_of_the_prefactor_of_exp(−ΔH/RT)_per_s": 18.4}}, "400 °C": {"log10_of_the_rate_per_s": {"ωB97M-V": -3.3, "PBE0-D3(BJ)": -2.3, "r²SCAN-D4": -0.9, "ωB97M(2)": -3.3, "CCSD(T)": -3.0}, "spread_across_methods_in_powers_of_ten": 2.5, "in_ωB97M-V": {"set_by": "the products' parting", "ΔH_kJ_per_mol": 279, "log10_of_the_prefactor_of_exp(−ΔH/RT)_per_s": 18.3}}}, "species": [{"species": "InMe2(acac)", "name": "(acetylacetonato)dimethylindium", "formula": "C7H13InO2", "spin": "singlet", "starts_relaxed": {"by the learned potential": 24, "by DFT, until clearly higher": 1}, "in_PBE0-D3(BJ)": {"bonds_to_the_centre": [{"ligand": "Me", "count": 2, "distances_Å": {"In–C": 2.14}, "bond_order": 0.85, "relaxed_force_constant_N_per_m": 199, "ligand's_intrinsic_charge_e": -0.32}, {"ligand": "acac", "count": 1, "binds": "by 2 of its 2 possible donor atoms", "distances_Å": {"In–O": [2.169, 2.17]}, "sum_of_those_bonds'_orders": 0.82, "ligand's_intrinsic_charge_e": -0.48}], "angles_degrees": {"C–In–C": [140], "C–In–O": [104, 105], "O–In–O": [85]}, "centre's_charge_e": {"intrinsic": 1.12, "Bader": 1.48}, "dipole_moment_D": 1.62, "highest_filled_level_eV": -6.58, "orbital_gap_eV": 5.3, "zero_point_energy_kJ_per_mol": 481.4, "entropy_at_298_K_J_per_mol_K": 510, "strongest_harmonic_infrared_bands_[cm⁻¹,km/mol]": [[739, 77], [1449, 229], [1509, 197], [1573, 437], [1660, 650]], "atoms_Å": "In 0.000 0.000 0.000; C 0.135 1.397 -1.615; H 0.722 0.948 -2.416; H 0.624 2.318 -1.295; H -0.853 1.647 -2.001; C -0.845 -0.168 1.958; H -0.470 0.620 2.612; H -1.932 -0.095 1.916; H -0.572 -1.135 2.379; C 3.889 -2.175 0.085; C 2.437 -1.914 -0.189; O 2.010 -0.791 0.207; C 1.692 -2.904 -0.841; C 0.333 -2.852 -1.177; C -0.278 -4.033 -1.873; O -0.461 -1.893 -0.953; H 4.064 -2.110 1.161; H 4.219 -3.146 -0.278; H 4.486 -1.389 -0.383; H 2.221 -3.806 -1.110; H -1.101 -4.414 -1.265; H 0.437 -4.831 -2.056; H -0.708 -3.702 -2.820"}}, {"species": "InMe(acac)", "name": "(acetylacetonato)(methyl)indium", "formula": "C6H10InO2", "spin": "doublet", "⟨S²⟩_in_ωB97M-V": 0.756, "starts_relaxed": {"by the learned potential": 24, "by DFT, until clearly higher": 1}, "in_PBE0-D3(BJ)": {"bonds_to_the_centre": [{"ligand": "Me", "count": 1, "distances_Å": {"In–C": 2.197}, "bond_order": 0.88, "relaxed_force_constant_N_per_m": 143, "ligand's_intrinsic_charge_e": -0.27}, {"ligand": "acac", "count": 1, "binds": "by 2 of its 2 possible donor atoms", "distances_Å": {"In–O": [2.181, 2.182]}, "sum_of_those_bonds'_orders": 0.86, "ligand's_intrinsic_charge_e": -0.47}], "angles_degrees": {"C–In–O": [105], "O–In–O": [84]}, "centre's_charge_e": {"intrinsic": 0.74, "Bader": 1.04}, "centre's_intrinsic_spin_population": 0.7, "dipole_moment_D": 2.01, "highest_filled_level_eV": -5.13, "orbital_gap_eV": 2.81, "zero_point_energy_kJ_per_mol": 385.9, "entropy_at_298_K_J_per_mol_K": 472, "strongest_harmonic_infrared_bands_[cm⁻¹,km/mol]": [[1440, 246], [1472, 70], [1496, 92], [1572, 414], [1653, 680]], "atoms_Å": "In 0.000 0.000 0.000; C 1.984 0.942 -0.039; H 2.024 1.536 -0.952; H 2.754 0.174 -0.047; H 2.097 1.579 0.837; C -1.330 -0.884 -4.174; C -1.235 -0.161 -2.863; O -0.367 -0.614 -2.061; C -2.082 0.931 -2.636; C -2.110 1.746 -1.499; C -3.067 2.901 -1.466; O -1.389 1.616 -0.466; H -0.361 -0.839 -4.674; H -2.095 -0.470 -4.828; H -1.543 -1.937 -3.984; H -2.769 1.183 -3.430; H -2.504 3.825 -1.321; H -3.664 2.979 -2.372; H -3.727 2.791 -0.603"}}, {"species": "Me", "name": "methyl radical", "formula": "CH3", "smiles": "[CH3]", "spin": "doublet", "⟨S²⟩_in_ωB97M-V": 0.753}], "run_times": ["search over shapes, conformers and spins, with the learned potential OrbMol-v2, 3 runs (4 to 23 atoms): 14 to 178 s each on 4 vCPUs (AMD EPYC).", "PBE0-D3(BJ) relaxations and vibrations, in our DFT code, 2 runs (19 to 23 atoms): 402 to 479 s each on 8 vCPUs (AMD EPYC).", "single points in four functionals, with PBE0's charges and bond orders, in our DFT code, 2 runs (19 to 23 atoms): 132 to 351 s each on 8 vCPUs (AMD EPYC, Intel Xeon).", "PBE0-D3(BJ) relaxations and vibrations, in our DFT code (4 atoms): 14 s on 4 vCPUs (Intel Xeon).", "single points in four functionals, with PBE0's charges and bond orders, in our DFT code (4 atoms): 15 s on 4 vCPUs (AMD EPYC).", "PBE0 single points without and with spin–orbit coupling, in our DFT code, 2 runs (19 to 23 atoms): 26 to 98 s each on 8 vCPUs (AMD EPYC, Intel Xeon).", "CCSD(T) in a triple-zeta basis, and MP2 in a quadruple-zeta one, in our DFT code, 2 runs (19 to 23 atoms): 28 to 47 s each on one H200.", "PBE0 single points without and with spin–orbit coupling, in our DFT code (4 atoms): 3 s on 4 vCPUs (AMD EPYC).", "CCSD(T) in a triple-zeta basis, and MP2 in a quadruple-zeta one, in our DFT code (4 atoms): 4 s on 4 vCPUs (AMD EPYC).", "PBE0-D3(BJ) single points of the two unrelaxed fragments, in our DFT code (19 atoms): 9 s on 8 vCPUs (AMD EPYC)."]}